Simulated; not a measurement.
{"formula": "ZrTi7N8", "space_group": "Fm-3m", "property": "shifts of the vibrations at Γ with pressure", "method": {"name": "harmonic modes at Γ, from force constants by perturbation theory in r²SCAN, in cells with 2% less and more volume, with the shape and atoms relaxed", "program": "The DFT code, with our own scripts for the modes and their slopes", "known_error": "In our only test on a metal, Sb, the slope was nearly twice the measured one, while in 14 insulators without moments, half of 62 measured slopes, all under 10 cm⁻¹ per GPa, were met within 0.4."}, "notes": ["A Grüneisen parameter is −d ln ν/d ln V, and a slope is that times the frequency over the bulk modulus, both at zero pressure and 0 K.", "In our tests, two codes' Grüneisen parameters differed by up to 0.15 for lines above 170 cm⁻¹, and mostly by up to 0.4 for those from 90 to 150, and none under 90 was compared. For a line near 90 cm⁻¹ that pressure softens fast, they were −5.9 and −4.4.", "The k-points can move a metal's low modes far: in our tests a denser mesh raised one by half in one metal, and made a large imaginary one real in another."], "caution": "Some of these results are doubtful; see the notes after them.", "structure": {"cell": {"a": 8.569}, "sites": [["Zr", "4a", 0, 0, 0], ["Ti", "4b", 0.5, 0.5, 0.5], ["Ti", "24d", 0, 0.25, 0.25], ["N", "8c", 0.25, 0.25, 0.25], ["N", "24e", 0.2561, 0, 0]], "relaxed_in": "r²SCAN", "starting_structure": "an ordered model of a disordered alloy, made by putting other elements into a structure from the Materials Project or the Crystallography Open Database and relaxing it with the learned potential PET-OMat"}, "values": {"highest_mode_slope_cm-1_per_GPa": 3.4, "highest_mode_gruneisen_parameter": 1.47, "least_gruneisen_parameter_of_modes_from_50_cm-1": 1.17, "modes": [{"frequency_cm-1": 159, "symmetry": "Eu", "allowed_in": "neither Raman nor infrared", "gruneisen_parameter": 4.2, "slope_cm-1_per_GPa": 2.3, "kinetic_energy_and_motion": "Ti 100%"}, {"frequency_cm-1": 172, "symmetry": "T1u", "allowed_in": "infrared", "gruneisen_parameter": 3.29, "slope_cm-1_per_GPa": 2.0, "kinetic_energy_and_motion": "Ti 69%, Zr 30%"}, {"frequency_cm-1": 184, "symmetry": "T2u", "allowed_in": "neither Raman nor infrared", "gruneisen_parameter": 3.25, "slope_cm-1_per_GPa": 2.1, "kinetic_energy_and_motion": "Ti 100%"}, {"frequency_cm-1": 230, "symmetry": "A2u", "allowed_in": "neither Raman nor infrared", "gruneisen_parameter": 2.6, "slope_cm-1_per_GPa": 2.1, "kinetic_energy_and_motion": "Ti 100%"}, {"frequency_cm-1": 246, "symmetry": "T1u", "allowed_in": "infrared", "gruneisen_parameter": 1.31, "slope_cm-1_per_GPa": 1.1, "kinetic_energy_and_motion": "Ti 86%"}, {"frequency_cm-1": 269, "symmetry": "T2u", "allowed_in": "neither Raman nor infrared", "gruneisen_parameter": 1.17, "slope_cm-1_per_GPa": 1.1, "kinetic_energy_and_motion": "Ti 94%"}, {"frequency_cm-1": 275, "symmetry": "T1u", "allowed_in": "infrared", "gruneisen_parameter": 1.99, "slope_cm-1_per_GPa": 1.9, "kinetic_energy_and_motion": "Ti 73%, Zr 26%"}, {"frequency_cm-1": 294, "symmetry": "T1u", "allowed_in": "infrared", "gruneisen_parameter": 1.81, "slope_cm-1_per_GPa": 1.9, "kinetic_energy_and_motion": "Ti 87%"}, {"frequency_cm-1": 491, "symmetry": "T1u", "allowed_in": "infrared", "gruneisen_parameter": 2.12, "slope_cm-1_per_GPa": 3.6, "kinetic_energy_and_motion": "N 82%, Ti 18%; stretches Ti–N"}, {"frequency_cm-1": 498, "symmetry": "T1g", "allowed_in": "neither Raman nor infrared", "gruneisen_parameter": 1.74, "slope_cm-1_per_GPa": 3.0, "kinetic_energy_and_motion": "N 100%; stretches Ti–N"}, {"frequency_cm-1": 501, "symmetry": "T2g", "allowed_in": "Raman", "gruneisen_parameter": 1.79, "slope_cm-1_per_GPa": 3.1, "kinetic_energy_and_motion": "N 100%; stretches Ti–N"}, {"frequency_cm-1": 507, "symmetry": "T2u", "allowed_in": "neither Raman nor infrared", "gruneisen_parameter": 1.89, "slope_cm-1_per_GPa": 3.3, "kinetic_energy_and_motion": "N 94%; stretches Ti–N"}, {"frequency_cm-1": 523, "symmetry": "T1u", "allowed_in": "infrared", "gruneisen_parameter": 1.68, "slope_cm-1_per_GPa": 3.1, "kinetic_energy_and_motion": "N 97%; stretches Ti–N"}, {"frequency_cm-1": 560, "symmetry": "T2g", "allowed_in": "Raman", "gruneisen_parameter": 1.51, "slope_cm-1_per_GPa": 2.9, "kinetic_energy_and_motion": "N 100%; stretches Ti–N"}, {"frequency_cm-1": 590, "symmetry": "T1u", "allowed_in": "infrared", "gruneisen_parameter": 1.75, "slope_cm-1_per_GPa": 3.6, "kinetic_energy_and_motion": "N 93%; stretches Zr–N and Ti–N"}, {"frequency_cm-1": 610, "symmetry": "Eg", "allowed_in": "Raman", "gruneisen_parameter": 1.66, "slope_cm-1_per_GPa": 3.5, "kinetic_energy_and_motion": "N 100%; stretches Zr–N and Ti–N"}, {"frequency_cm-1": 662, "symmetry": "A1g", "allowed_in": "Raman", "gruneisen_parameter": 1.47, "slope_cm-1_per_GPa": 3.4, "kinetic_energy_and_motion": "N 100%; stretches Zr–N and Ti–N"}], "bulk_modulus_GPa": 288}, "ground_state": {"method": "r²SCAN", "program": "dft", "energy_above_hull_meV_per_atom": 33, "magnetic_order": "none"}, "notes_on_the_results": {"notes": ["If it's really a metal, free electrons largely hide the infrared lines.", "A separate calculation of its harmonic spectrum, by frozen waves, found no imaginary mode at its own wavevectors."]}, "run_times": {"this_property": ["r²SCAN relaxation in a fixed cell, 3 runs (16 atoms, 8×8×8 k-mesh, 3 steps): 7 to 12 s each on 16 vCPUs, summing to 28 s.", "r²SCAN DFPT Γ-point phonons with their ground state, 3 runs (16 atoms, 8×8×8 k-mesh): 11 to 17 min each on 16 vCPUs (AMD EPYC), summing to 42 min.", "Together these used 11 vCPU-hours."]}}